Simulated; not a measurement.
{"formula": "Sc2Al2Ge2C", "space_group": "I4/mmm", "property": "plasma frequency and Fermi velocity", "method": {"name": "r²SCAN", "program": "The DFT code and BoltzTraP2 26.3.1", "known_error": "In our tests on 28 metals, its plasma frequencies missed the measured ones by 13% in the median and were mostly too high, most of all in the magnets Fe and FeSn, at 1.7 and 2.6 times the measured."}, "notes": ["BoltzTraP2 interpolated the bands from 8846 irreducible k-points. The sums over the Fermi surface are at 300 K, without spin–orbit coupling. The plasma frequency is Drude's, unscreened. All electrons are taken to have one mean free path λ, which isn't calculated. Correlations that make electrons heavier are left out."], "structure": {"cell": {"a": 4.005, "c": 14.063}, "sites": [["Sc", "4e", 0, 0, 0.1596], ["Al", "4c", 0, 0.5, 0], ["Ge", "4e", 0, 0, 0.3609], ["C", "2a", 0, 0, 0]], "relaxed_in": "r²SCAN", "starting_structure": "a calculated one from the Alexandria database"}, "values": {"plasma_frequency_eV": 2.65, "rms_fermi_velocity_1e5_m_per_s": 6.37, "resistivity_times_mean_free_path_1e-16_ohm_m2": 47.0, "lowest_plasma_frequency_eV": 2.5, "highest_plasma_frequency_eV": 2.73, "resistivity_times_mean_free_path_along_best_axis_1e-16_ohm_m2": 44.0, "resistivity_times_mean_free_path_along_worst_axis_1e-16_ohm_m2": 54.4}, "ground_state": {"method": "r²SCAN", "program": "dft", "energy_above_hull_meV_per_atom": 36, "magnetic_order": "none"}, "notes_on_the_results": {"notes": ["The plasma frequency is 2.73 eV in the ab plane and 2.50 along c, with a root mean square of 2.65. On their own k-mesh, these sums have 0.11 states per eV and atom at the Fermi level.", "The resistivity times λ is 44.0 × 10⁻¹⁶ Ω m² in the ab plane and 54.4 along c, with a harmonic mean of 47.0."]}, "run_times": {"this_property": ["r²SCAN single point with band energies, 2 runs (7 atoms, 400 k-points): 11 s (bands at 87 k-points) and 16 s (bands at 180 k-points) on 4 vCPUs (AMD EPYC).", "r²SCAN single point with band energies, 12 runs (7 atoms, 400 k-points): from 4 s (bands at 320 k-points) to 21 s (bands at 2,949 k-points) on 16 vCPUs (AMD EPYC), summing to 2.3 min.", "BoltzTraP2, band interpolation and Boltzmann transport, 5 runs (7 atoms, 5 bands): from 5 s (525 irreducible k-points) to 72 s (3,159 irreducible k-points) on 4 vCPUs (AMD EPYC), summing to 1.8 min.", "BoltzTraP2, band interpolation and Boltzmann transport (7 atoms, 5 bands, 8,846 irreducible k-points): 4.9 min on 32 vCPUs (AMD EPYC).", "Together these used 3.4 vCPU-hours."]}}